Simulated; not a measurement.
{"step": "CCN* → C2* + N*", "face": "Mo₃Si(110)", "about": "Part of a survey of atoms and small clusters of C, B, Si and P, some with N or O, which a precursor or co-reactant might leave in the thermal atomic layer deposition of Mo3Si on itself. The slab was cut from the crystal at rev-vdW-DF2's lattice (a = 4.891 Å), and is 6.7 Å thick, with its lowest 44% of atoms held and Si outermost. In rev-vdW-DF2 it had the lowest surface energy of 15 endings of 5 low-index faces that aren't polar, each in its smallest cell, at chemical potentials midway between those of the film's equilibria with its two neighbouring solids. In rev-vdW-DF2's tests of this slab with Cl, CO and an adatom, a finer k-mesh than the energies' moved an energy of adsorption by up to 0.008 eV (0.5%), a wider cell (where the site was the same) by 0.005 eV (0.3%), and more held layers by 0.05 eV (3.1%), where the percentages are of those energies' mean size.", "method": "Plane-wave PAW DFT in our DFT code. rev-vdW-DF2 made the structures and vibrations, from starts that learned potentials proposed, and r²SCAN+rVV10, optB88-vdW and RPBE are single points on those structures. optB88-vdW is close kin to rev-vdW-DF2, so their agreement shows little, and RPBE has no dispersion, so it binds large fragments too weakly. A star marks what is adsorbed. Each fragment is alone in its cell on a clean face, where a film that grows is crowded and rough. Energies are electronic, with no zero-point energy unless they say so. The slab is Mo48Si24, with its lowest 32 atoms held, in a cell of 1.35 nm² by 20 Å, with a dipole correction. Its k-mesh is 2×2 shifted for structures and 3×3 shifted for energies, which are extrapolated from a Gaussian smearing of 0.2 eV. Each energy had a search for lower electronic states. rev-vdW-DF2's also tested for a magnet, and the other methods have spin only where it found one. Wavenumbers are with the slab held still, so by the reduced mass the stretch of a bond to one of its atoms is too low, by up to about half where that atom is much the lighter. Reactants and products are each at their lowest found, and apart, from runs that aren't among those timed here. Atoms count as bonded within 1.22 times the sum of their covalent radii plus 0.1 Å, and hollows of different stacking aren't told apart.", "search": "The learned potential PET-MAD began 18 scans and 40 guesses with the bonds half made, and refined the lowest, which it also tried at 24 other places. Another learned potential climbed from 32 copies of the lowest tops. DFT tried 3 of the lowest paths, and a lower one may exist. Moves between sites and conformers are taken to be faster than the step. One calculator jumped between all these structures, which is the likely cause of any warning on its trajectory's energy.", "known_errors": ["Against 15 barriers of small molecules on Ru, Rh, Ir and NiAl, derived from measurements (three are those of functionals that match molecular beams, one of them RPBE), the mean absolute error was 0.41 eV (46% of the mean size) in rev-vdW-DF2, 0.50 (55%) in r²SCAN+rVV10, 0.35 (39%) in optB88-vdW and 0.16 (18%) in RPBE. On average rev-vdW-DF2 put the 7 from the gas 0.56 eV (77%) too low, the 5 splittings on the surface 0.29 eV (31%) too low and the 3 recombinations 0.28 eV (22%) too high. In rev-vdW-DF2, 29 differences between them of over 0.2 eV (0.87 on average) were 58% off, and 86% had the right sign. So rev-vdW-DF2 missed our pass mark (0.2 eV and 25%, with differences under 50% off and 85% right in sign). RPBE met it. Trends between faces are barely tested. No measured case had a halogen, a precursor or a large ligand, or was on Mo or a silicide.", "No measured case had B, Si, P, a bare cluster or a C–C scission, and the error in an energy of formation grows with each atom.", "A random 162 steps were searched again on PET-MAD alone, about three times as hard and from another seed. In rev-vdW-DF2 its top was over 0.1 eV lower (about 14% of a typical barrier) in 24, and that much higher in 11. Only 10 of the lower ones were converged saddles that lead to the products, and those were at most 0.5 eV lower.", "As a test of the program alone, VASP made r²SCAN+rVV10 single points on the same structures for 1099 steps of smaller fragments without spin. Its barriers differed from our DFT code's by a mean 0.004 eV (0.6% of their mean size), and by at most 0.03."], "outcome": "The top is a saddle that was converged on DFT's forces, with a negative curvature along its mode. DFT relaxations from its two sides gave the structures before and after it. Those could stop at 0.05 eV/Å, so either may be a shelf and no true minimum.", "top_above_the_reactants_eV": {"rev-vdW-DF2": 1.01, "r²SCAN+rVV10": 1.11, "optB88-vdW": 1.06, "RPBE": 1.34, "range": "0.33 eV, 29% of their mean size (0.10 eV without RPBE)"}, "reaction_energy_eV": {"rev-vdW-DF2": -0.08, "r²SCAN+rVV10": -0.01, "optB88-vdW": -0.05, "RPBE": 0.16, "range": "0.24 eV, of values near zero (0.07 eV without RPBE)", "signs": "differ, but only by RPBE's"}, "rates": {"about": "By transition-state theory, at kT/h over the highest in free energy of the top and the two sides, with no tunnelling, diffusion or count of equivalent paths. Where two fragments meet, a constant is per site, and is to be multiplied by both coverages. The adsorbate's atoms vibrate harmonically on a rigid slab, with imaginary modes and those under 50 cm⁻¹ raised to that, which understates the entropy of what is loosely bound.", "°C": [200, 300, 400], "forward": {"rev-vdW-DF2_zero_point_change_to_the_top_eV": -0.07, "rev-vdW-DF2_prefactor_over_the_top_at_300_°C_per_s": "3.8e+12", "log10_rate_constant_per_s": {"rev-vdW-DF2": [2.5, 4.3, 5.6], "r²SCAN+rVV10": [1.5, 3.4, 4.8], "optB88-vdW": [2.0, 3.9, 5.2], "RPBE": [-1.0, 1.4, 3.1], "range": [3.5, 2.9, 2.5], "range_without_RPBE": [1.0, 0.9, 0.8]}}, "backward": {"rev-vdW-DF2_zero_point_change_to_the_top_eV": -0.02, "rev-vdW-DF2_prefactor_over_the_top_at_300_°C_per_s": "5.1e+12", "log10_rate_constant_per_s": {"rev-vdW-DF2": [1.2, 3.2, 4.7], "r²SCAN+rVV10": [0.9, 3.0, 4.5], "optB88-vdW": [1.0, 3.1, 4.5], "RPBE": [0.3, 2.5, 4.0], "range": [0.9, 0.7, 0.7], "range_without_RPBE": [0.3, 0.2, 0.2]}}}, "in_rev-vdW-DF2": {"apart": {"CCN*": "C to 2 Mo and 1 Si; C to 1 Si; N to 1 Si", "C2*": "C to 2 Mo and 1 Si (×2)", "N*": "N to 2 Mo and 1 Si"}, "along_the_path": {"before": {"eV_against_the_top_on_the_structures_mesh": -0.82, "parting_C2–N3_Å": 1.41, "bonded": "C to 2 Mo and 1 Si; C to 3 Mo and 1 Si; N to 2 Mo and 1 Si"}, "top": {"eV_against_the_top_on_the_structures_mesh": 0.0, "parting_C2–N3_Å": 2.03, "bonded": "C to 2 Mo and 1 Si; C to 1 Mo and 1 Si; N to 2 Mo and 1 Si"}, "after": {"eV_against_the_top_on_the_structures_mesh": -1.24, "parting_C2–N3_Å": 3.2, "bonded": "C to 2 Mo and 1 Si (×2); N to 2 Mo and 1 Si"}}, "at_the_top": {"bonds_to_the_slab_Å": {"C1–Si(s)": [1.78], "C1–Mo(s)": [2.23, 2.27], "C2–Si(s)": [1.84], "C2–Mo(s)": [2.3], "N3–Si(s)": [1.73], "N3–Mo(s)": [2.09, 2.15]}, "own_bonds_Å": {"C1–C2": 1.34}, "bader_charge_e": -3.42, "bader_charges_e": {"C1": -1.12, "C2": -0.78, "N3": -1.52}, "work_function_eV": {"clean": 4.7, "with_it": 4.8}, "d_band_centre_of_the_bonded_atoms_when_clean_eV": -0.36, "largest_move_of_a_slab_atom_Å": 0.28, "wavenumbers_cm-1": "398i 281 352 399 411 429 588 677 1469", "structure_Å": "C1 0.00 0.00 0.55; C2 0.06 -1.34 0.65; N3 2.07 -1.39 0.40; Mo(s) -0.52 -0.74 -1.49; Mo(s) 1.91 0.54 -0.54; Si(s) -0.55 1.65 0.14; Si(s) -0.55 -3.00 0.17; Mo(s) 1.58 -2.16 -1.48; Si(s) 3.78 -1.39 0.13"}}, "run_times": ["a search for a fragment's poses with the learned potential PET-MAD (75 atoms): 422 s on 16 vCPUs (AMD EPYC).", "a search for a step's saddles with the learned potential PET-MAD (75 atoms): 836 s on 16 vCPUs (AMD EPYC).", "rev-vdW-DF2 search for a saddle and its ends in our DFT code, with the learned potential PET-MAD choosing the steps, 2 runs (75 atoms): 386 to 472 s each on 16 vCPUs (AMD EPYC, Intel Xeon).", "rev-vdW-DF2 relaxation of a slab in our DFT code (72 atoms): 31 s on 16 vCPUs (AMD EPYC).", "rev-vdW-DF2 single point on a slab in our DFT code, with a search for lower electronic states, 3 runs (72 to 75 atoms): 20 to 802 s each on 16 vCPUs (AMD EPYC, Intel Xeon).", "r²SCAN+rVV10 single point on a slab in our DFT code, with a search for lower electronic states, 2 runs (72 to 75 atoms): 105 to 354 s each on 16 vCPUs (AMD EPYC, Intel Xeon).", "optB88-vdW single point on a slab in our DFT code, with a search for lower electronic states, 2 runs (72 to 75 atoms): 38 to 49 s each on 16 vCPUs (AMD EPYC).", "RPBE single point on a slab in our DFT code, with a search for lower electronic states, 2 runs (72 to 75 atoms): 42 s each on 16 vCPUs (AMD EPYC).", "searches for saddles and their ends with a learned potential, and not DFT (75 atoms): 9 s on one shared H100.", "rev-vdW-DF2 force constants of an adsorbate by finite differences in our DFT code (75 atoms): 790 s on 16 vCPUs (Intel Xeon)."]}